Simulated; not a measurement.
{"formula": "GdPS", "space_group": "Pnma", "property": "a calculation that gave no result", "of": {"calculation": "magnetocrystalline anisotropy", "settings": {"functional": "r2SCAN", "self-consistent": true}}, "method": {"name": "magnetocrystalline anisotropy, for the crystal as relaxed in r²SCAN", "program": "dft"}, "notes": ["The remaining notes are on the crystal's structure and ground state.", "r²SCAN can choose the wrong magnetic order, or give one to a crystal that really has none."], "caution": "The crystal's structure or ground state is in some doubt; see the notes after the results.", "structure": {"cell": {"a": 5.442, "b": 5.391, "c": 16.828}, "sites": [["Gd", "4c", 0.0133, 0.25, 0.1475], ["Gd", "4c", 0.4852, 0.25, 0.8621], ["P", "8d", 0.2011, 0.5408, 0.9971], ["S", "4c", 0.0096, 0.25, 0.317], ["S", "4c", 0.4865, 0.25, 0.6889]], "relaxed_in": "r²SCAN", "starting_structure": "a measured one from the Crystallography Open Database"}, "ground_state": {"method": "r²SCAN", "program": "dft", "energy_above_hull_meV_per_atom": 0, "magnetic_order": "antiferromagnetic"}, "notes_on_the_results": {"notes": ["The anisotropy is not settled, since the spins' response to spin–orbit coupling comes out unstable. An unstable response may be the method's fault, or the calculated collinear order may be no minimum.", "The remaining notes are on the crystal's structure and ground state.", "Learned potentials relaxed some other structures of this formula and put them higher, and DFT didn't calculate them, so one may still be lower.", "At its size, the gap in r²SCAN is typically 20 to 40% too narrow, by our tests, and can be under half the real one."]}, "run_times": {"this_calculation": ["r²SCAN single point with force-theorem magnetic anisotropy, stopped by an error, 3 runs (48 atoms, 16 k-points, spin-polarised): 5.5 to 8.9 min each on 16 vCPUs (AMD EPYC), summing to 20 min."]}}